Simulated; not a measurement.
{"formula": "C5H7O2Tl", "space_group": "Iba2", "property": "Seebeck coefficient against doping and temperature", "of": {"carriers": "electrons"}, "method": {"name": "Boltzmann equation at a constant relaxation time, on HSE06's bands with spin–orbit coupling, as our own script fitted them to its levels and r²SCAN's", "program": "The DFT code and BoltzTraP2 26.3.1", "known_error": "In our only tests with gaps over 1 eV in r²SCAN, on three oxides and TiCoSb, whose gaps reach 2.2 eV, it fell short of all 14 measured coefficients, typically by a third."}, "notes": ["BoltzTraP2 interpolated the bands from 137 k-points that symmetry leaves distinct, and misses further points near the edges by about 2 meV.", "Each mass is that of one parabolic band with as many electrons and the same conductivity or Seebeck coefficient.", "While one sign of carrier conducts, the coefficient depends on how the relaxation time changes with energy, and not on its length. The second set of values has scattering in proportion to the density of states, which in doped crystals missed measurements by more, nearly always falling short, and sometimes had the wrong sign.", "The highest power factor is sought among the dopings of 10¹⁷ to 10²¹ per cm³ that give the coefficient the carriers' own sign, and leave the Fermi level within 0.5 eV of the gap.", "Doping only moves the Fermi level in the static crystal's bands, which is crude at 10²¹ per cm³. Phonon drag and polarons are left out, and whether the crystal can be so doped or so heated isn't calculated.", "The remaining notes are on the crystal's structure and ground state.", "The gap in r²SCAN+rVV10 is typically 20 to 30% too narrow, by our tests."], "caution": "Some of these results are doubtful; see the notes after them.", "values": {"net_doping_per_cm3": [1e+18, 1e+19, 1e+20, 1e+21], "seebeck_coefficient_microvolt_per_K": {"300 K": [-580, -382, -187, -69], "600 K": [-671, -473, -278, -109], "900 K": [-722, -524, -327, -140]}, "seebeck_coefficient_with_scattering_by_density_of_states_microvolt_per_K": {"300 K": [-547, -348, -151, 13], "600 K": [-613, -414, -217, -36], "900 K": [-664, -466, -269, -85]}, "seebeck_coefficient_by_axis_microvolt_per_K": {"a": {"300 K": [-584, -386, -192, -61], "600 K": [-668, -470, -274, -97], "900 K": [-710, -512, -314, -121]}, "b": {"300 K": [-514, -318, -148, -103], "600 K": [-683, -486, -301, -149], "900 K": [-747, -549, -353, -166]}, "c": {"300 K": [-568, -370, -176, -95], "600 K": [-680, -482, -290, -142], "900 K": [-752, -554, -358, -182]}}, "conductivity_over_relaxation_time_1e18_per_ohm_m_s": {"300 K": [0.018, 0.18, 1.7, 11], "600 K": [0.013, 0.13, 1.2, 8.7], "900 K": [0.0089, 0.089, 0.87, 6.8]}, "conductivity_over_relaxation_time_by_axis_1e18_per_ohm_m_s": {"a": {"300 K": [0.039, 0.39, 3.8, 25], "600 K": [0.028, 0.28, 2.7, 19], "900 K": [0.019, 0.19, 1.9, 14]}, "b": {"300 K": [0.00014, 0.0013, 0.0094, 0.073], "600 K": [8e-05, 0.00079, 0.0075, 0.064], "900 K": [6.3e-05, 0.00063, 0.0061, 0.054]}, "c": {"300 K": [0.014, 0.14, 1.3, 7.2], "600 K": [0.0095, 0.095, 0.91, 7.0], "900 K": [0.0074, 0.074, 0.73, 6.3]}}, "fermi_level_above_the_conduction_band_bottom_eV": {"300 K": [-0.12, -0.06, 0.01, 0.13], "600 K": [-0.29, -0.17, -0.05, 0.1], "900 K": [-0.5, -0.32, -0.14, 0.07]}, "conductivity_mass_in_electron_masses": {"300 K": [1.6, 1.6, 1.7, 2.6], "600 K": [2.2, 2.2, 2.3, 3.2], "900 K": [3.2, 3.2, 3.2, 4.1]}, "seebeck_mass_in_electron_masses": {"300 K": [2.0, 1.9, 1.9, 2.4], "600 K": [2.0, 2.0, 2.0, 2.0], "900 K": [2.0, 2.0, 1.9, 1.8]}, "highest_power_factor_over_relaxation_time_1e10_W_per_m_K2_s": {"300 K": 6.0, "600 K": 12, "900 K": 15}, "doping_at_that_power_factor_per_cm3": {"300 K": 1e+20, "600 K": 4e+20, "900 K": 6e+20}, "seebeck_coefficient_at_that_power_factor_microvolt_per_K": {"300 K": -163, "600 K": -168, "900 K": -185}, "gap_of_these_bands_eV": 3.89}, "structure": {"cell": {"a": 10.941, "b": 20.308, "c": 5.34}, "sites": [["Tl", "8c", 0.1159, 0.2393, 0], ["H", "8c", 0.0086, 0.4276, 0.4585], ["H", "8c", 0.0136, 0.1075, 0.6442], ["H", "8c", 0.0859, 0.0334, 0.5462], ["H", "8c", 0.1126, 0.3941, 0.2443], ["H", "8c", 0.1496, 0.4684, 0.4063], ["H", "8c", 0.1347, 0.0754, 0.822], ["H", "8c", 0.2238, 0.0439, 0.2373], ["C", "8c", 0.1009, 0.0816, 0.6306], ["C", "8c", 0.1059, 0.4203, 0.4219], ["C", "8c", 0.1595, 0.3777, 0.625], ["C", "8c", 0.1912, 0.123, 0.4869], ["C", "8c", 0.2504, 0.4058, 0.7798], ["O", "8c", 0.1188, 0.3198, 0.6413], ["O", "8c", 0.2088, 0.1809, 0.5683]], "relaxed_in": "r²SCAN+rVV10", "starting_structure": "a measured one from the Crystallography Open Database"}, "ground_state": {"method": "r²SCAN+rVV10", "program": "dft", "energy_above_hull_meV_per_atom": 131, "magnetic_order": "none"}, "notes_on_the_results": {"notes": ["The bands are r²SCAN's, corrected by a fit to HSE06's own levels at 46 k-points. Near the edges the fit misses a point that is left out of it by about 12 meV, on average.", "The bands have a gap of 3.89 eV, against a gap of 3.11 eV in r²SCAN with spin–orbit coupling.", "Within 0.3 eV of their bottom, the conduction bands have minima at Γ (one valley), at a point near k = (0, 0.99, 0.24) (2 valleys, 0.17 eV higher) and at the zone-boundary point k = (0, 0.5, 0.5) (one valley, in one spin–orbit branch, 0.26 eV higher). Here k is in the reciprocal axes of the conventional cell. Near the valence band's top the fit misses one of HSE06's own levels by 76 meV. Valleys with a barrier of under 15 meV between them count as one. Where the coupling parts the spins, a valley that is named for a point may lie beside it.", "The values without an axis are for grains of all orientations side by side. It can conduct under 5% as well along b as it does at best, so the coefficient there is of little use.", "The remaining notes are on the crystal's structure and ground state.", "Its volume ends 6% smaller than in the measured structure from which it began. The calculation leaves out thermal and zero-point expansion."]}, "run_times": {"this_property": ["r²SCAN single point, 2 runs (60 atoms): 13 s (24 k-points) and 28 s (64 k-points) on 16 vCPUs (AMD EPYC).", "r²SCAN single point with band energies, 3 runs (60 atoms, 24 k-points): from 16 s (bands at 14 k-points) to 24 s (bands at 36 k-points) on 16 vCPUs (AMD EPYC), summing to 57 s.", "r²SCAN+SOC single point with band energies, 6 runs (60 atoms, 24 k-points): from 27 s (bands at 21 k-points) to 4.7 min (bands at 48 k-points) on 16 vCPUs, summing to 11 min.", "Gaussian-process model of a hybrid's correction to the bands, 4 runs: 1 to 4 s each on 4 vCPUs (Intel Xeon), summing to 10 s.", "HSE06+SOC single point with band energies, 7 runs (60 atoms, 9 k-points, bands at 6 k-points, light settings): 3.9 to 9.5 min each on 32 vCPUs (Intel Xeon), summing to 46 min.", "BoltzTraP2, band interpolation and Boltzmann transport (60 atoms, 38 bands, 137 irreducible k-points): 5 s on 4 vCPUs (Intel Xeon).", "BoltzTraP2, band interpolation and search for valleys (60 atoms, 38 bands, 137 irreducible k-points): 3 s on 4 vCPUs (Intel Xeon).", "Together these used 28 vCPU-hours."]}}